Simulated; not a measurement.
{"formula": "BaSeF6", "space_group": "R-3m", "property": "relaxed structure and formation energy", "method": {"name": "r²SCAN", "program": "dft", "known_error": "On oxides and halides in our tests, it missed measured formation enthalpies by 0.07 eV per atom and volumes by 1% on average. Its competing phases and elements may have used any of our builds. Put on one zero, their energies agreed within 0.13 meV per atom in nine of ten, but about one magnetic run in fifty ended in another state."}, "notes": ["A learned potential took the relaxation's first steps, and DFT finished it. No distortion of lower symmetry was looked for, except any that an order of spins or orbitals brings, so the crystal may be unstable against one.", "The hull is built from a list of measured and predicted phases of these elements, in the same method. Most of those were relaxed by a learned potential and then loosely by DFT, which in a few left the potential's cell as it was.", "The formation energy is relative to bcc Ba, trigonal Se and F₂ molecules.", "The gap of a halide in r²SCAN is typically 25 to 35% too narrow, by our tests."], "caution": "Some of these results are doubtful; see the notes after them.", "structure": {"cell": {"a": 5.311, "c": 15.208}, "sites": [["Ba", "3a", 0, 0, 0], ["Se", "3b", 0, 0, 0.5], ["F", "18h", 0.1667, 0.8333, 0.4225]], "relaxed_in": "r²SCAN", "before_relaxation": {"source": "a calculated one from the Alexandria database", "space_group": "R-3m", "cell": {"a": 5.4, "c": 15.502}, "sites": [["Ba", "3a", 0, 0, 0], ["Se", "3b", 0, 0, 0.5], ["F", "18h", 0.1657, 0.8343, 0.4231]]}}, "values": {"formation_energy_eV_per_atom": -2.577, "energy_above_hull_meV_per_atom": 139, "cohesive_energy_eV_per_atom": 3.81, "band_gap_eV": 4.22, "gap_is_direct": false, "least_direct_gap_eV": 4.33, "density_g_per_cm3": 4.43, "volume_Å3_per_atom": 15.48, "magnetic_order": "none", "dimensions_of_bonding": 3, "is_polar": false, "nearest_neighbours_Å": {"Se–F": 1.93, "Ba–F": 2.98}, "neighbours": {"Ba": "12 F at 2.98 Å", "Se": "6 F at 1.93 Å [SeF₆ octahedron, angles 87 to 93°]", "F": "1 Se at 1.93 Å and 2 Ba at 2.98 Å"}, "lowest_mixture_of_other_formulas": [{"formula": "BaSe2F10", "space_group": "C2/c", "share_of_atoms": 0.812, "formation_energy_eV_per_atom": -2.378, "structure_is_by_analogy": true}, {"formula": "BaF2", "space_group": "Fm-3m", "share_of_atoms": 0.188, "formation_energy_eV_per_atom": -4.183, "structure_is_from": "the Materials Project"}], "energy_above_that_mixture_meV_per_atom": 139}, "notes_on_the_results": {"notes": ["In a separate calculation of its elastic constants at 0 K, a strain lowered the structure's energy, so it came out mechanically unstable. These values are for it undistorted.", "Through its 12 F, Ba shares edges with 6 Ba and 6 Se. Through its 6 F, Se shares edges with 6 Ba.", "Another structure of this formula, one from Alexandria in space group R-3m too but with its atoms arranged differently, lies 95 meV per atom below the crystal. That structure has a formation energy of −2.672 eV per atom and 14.9 Å³ per atom, and is listed with 8 atoms in its primitive cell. On its own mesh of k-points, that structure's gap is 4.5 eV in r²SCAN.", "No moments survive from a start with parallel spins.", "The band gap is indirect, from a point near k = (0.35, 0.35, 0) to the zone-boundary point k = (0.5, 0, 0.5). The least direct gap lies at the zone-boundary point k = (0.5, 0, 0.5). Here k is in the reciprocal axes of the conventional cell."]}, "run_times": {"relaxation_and_ground_state": ["The learned potential PET-MAD, first guess at the structure, which DFT may not use (8 atoms): 11 s on 4 vCPUs (AMD EPYC).", "r²SCAN single point, 2 runs (8 atoms): 7 s (108 k-points, spin-polarised) and 8 s (7×7×7 k-mesh) on 4 vCPUs (AMD EPYC).", "r²SCAN relaxation (8 atoms, 108 k-points, 6 steps): 10 s on 4 vCPUs (AMD EPYC).", "r²SCAN single point with band energies, 3 runs (8 atoms, 108 k-points): from 6 s (bands at 22 k-points) to 10 s (bands at 67 k-points) on 4 vCPUs (AMD EPYC), summing to 23 s.", "Together these used 3.9 vCPU-minutes."]}}